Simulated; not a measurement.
{"formula": "LaCu2GaP", "space_group": "I4mm", "property": "optical response and colour of a metal", "method": {"name": "r²SCAN", "program": "dft", "known_error": "In our tests on 21 metals, its reflectance near 633 nm missed the measured one by 4 percentage points in the median, but by 19 to 28 in copper, TiN and AuAl₂, and in an earlier test by 38 in VN."}, "notes": ["The spectrum is that of independent particles, without local fields or spin–orbit coupling. The free electrons' damping isn't calculated, but taken as 0.1 eV. The transitions between bands are smeared by 0.1 eV, and their lifetimes, which would smooth peaks and dips, are left out.", "A reflectance is a flat surface's at normal incidence, and the colour is that of its mirror reflection in daylight. They and ε are means over polarisations. The film is free-standing and has that mean ε, and the sunlight is AM1.5G. The sphere is far smaller than the wavelength, and a value for a range is a mean over photon energy. The dip is the lowest clear local minimum from 390 to 750 nm, and its place is only rough.", "r²SCAN puts the filled d bands of Cu too high, so any transitions from them begin too low, in a true metal by some tenths of an eV. r²SCAN misplaces the f levels of La, so the transitions from or to them are unreliable.", "The lowest plasmon is taken as the first energy at which ε₁ rises through zero with an ε₂ under 2, or under 5 if that zero is sharp. The strongest peak of energy loss can lie far higher. Over 8 eV ε₁ often grazes zero, so the plasmon can be many eV wide, and another zero could have counted. Its energy hasn't been tested against measurement."], "values": {"unscreened_plasma_energy_of_free_electrons_eV": 3.85, "least_unscreened_plasma_energy_over_polarisations_eV": 2.98, "polarisation_of_plasmon_and_onset": "across c", "lowest_plasmon_eV": 14.57, "interband_onset_eV": 0.37, "reflectance_percent": {"450 nm": 52, "550 nm": 46, "633 nm": 45, "650 nm": 45}, "permittivity_at_633_nm": {"ε1": 5.2, "ε2": 16}, "dip_in_reflectance": {"wavelength_nm": 680, "reflectance_percent": 45}, "interband_ε2": {"0.5 eV": 2.7, "0.75 eV": 32, "1 eV": 27, "1.25 eV": 28, "1.5 eV": 20, "2 eV": 16, "3 eV": 13, "5 eV": 8.9}, "colour_CIELAB": {"L*": 74, "a*": 1, "b*": -4, "C*": 4}, "sunlight_absorbed_by_an_opaque_piece_percent": 48, "daylight_through_a_10_nm_film_percent": 26, "width_of_hyperbolic_range_eV": 0.08, "absorption_of_a_small_sphere_in_water_um2_per_um3": {"400 to 700 nm": 14, "700 to 1350 nm": 6.3}, "mean_interband_ε2_from_800_to_2500_nm": 24}, "structure": {"cell": {"a": 4.129, "c": 10.129}, "sites": [["La", "2a", 0, 0, 0], ["Cu", "4b", 0, 0.5, 0.2451], ["Ga", "2a", 0, 0, 0.3737], ["P", "2a", 0, 0, 0.6187]], "relaxed_in": "r²SCAN", "starting_structure": "a calculated one from the Open Quantum Materials Database"}, "ground_state": {"method": "r²SCAN", "program": "dft", "energy_above_hull_meV_per_atom": 97, "magnetic_order": "none"}, "notes_on_the_results": {"notes": ["The free electrons' plasma energy is 3.85 eV (4.2 across c and 3.0 along c). The plasmon is given for light polarised across c, where the crystal conducts best. That polarisation's ε₁ first rises through zero at 0.64 eV, but with an ε₂ of 17 that is too damped to count as a plasmon. The lowest zero that is sharp, or has little loss, is the plasmon at 14.57 eV.", "Up to 8 eV, the mean ε₂ of the transitions between bands has local peaks of 37 at 0.9 eV and 11 at 5.3 eV. For light polarised across c, the ε₂ of the transitions between bands first reaches 1 at 0.37 eV. A clear window, in which it stays under 1 just above the plasmon, is looked for only where the plasmon lies under 5 eV.", "At 633 nm, by axis, ε is 6.0 + 13i across c and 3.6 + 22i along c. Depending on the polarisation, it reflects 42% across c and 53% along c, a contrast of 11 points.", "The absorption of a small sphere of it in water has no strong, clear peak between 0.5 and 5 eV, but rises to 46 μm² per μm³ by 5 eV. The sphere's plasmon needs ε₁ near −3.5 and a small ε₂.", "From 0.48 eV to 0.56 eV the crystal is hyperbolic: ε₁ is negative for one polarisation and positive for another, and in both larger in size than ε₂. The loss matters least at 0.51 eV, where ε is −29 + 16i across c and 18 + 9.1i along c. Its lower end is set by the positive ε₁, and just beyond it ε is 9.1 + 9.8i along c. Its upper end is set by the negative ε₁, and just beyond it ε is −14 + 15i across c."]}, "run_times": {"this_property": ["r²SCAN single point with independent-particle optics (5 atoms, 864 k-points, 73 bands, k·p interpolation between the k-points): 53 s on 4 vCPUs (AMD EPYC)."]}}